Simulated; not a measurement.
{"formula": "Bi2(SeO3)3", "space_group": "P2_1/c", "property": "point defect", "of": {"defect": "Sn on Bi's site", "site": ["Bi", "4e", 0.3313, 0.1332, 0.6887]}, "method": {"name": "HSE06 supercell at one k-point, with the atoms held where r²SCAN left them after a search in PBEsol, and corrected for its size", "program": "VASP 6.6.1, with our DFT code for the band gap and the permittivities, and pydefect 0.10.1 for the correction", "known_error": "Twenty donors' levels were 0.13 eV from measured ones on average, but the eight deeper than 0.1 eV were 0.3 off and the worst 1.2."}, "notes": ["Only the nearest neighbours are listed, so longer bonds may be left out.", "In such a compound of Bi, HSE06's gap may be too wide as well as too narrow, and the levels' depths err with it.", "The remaining notes are on the crystal's structure and ground state.", "With spin–orbit coupling a gap in r²SCAN is usually too narrow, so it needn't be nearer the real one than the gap without."], "caution": "The crystal's structure or ground state is in some doubt; see the notes after the results.", "values": {"host_band_gap_eV": 4.78, "stable_charges": [1, -1], "transition_levels": [{"charges": "+1/-1", "above_valence_band_eV": 2.45, "below_conduction_band_eV": 2.33}]}, "structure": {"cell": {"a": 13.543, "b": 4.735, "c": 15.402, "beta": 117.67}, "sites": [["Bi", "4e", 0.1534, 0.1377, 0.3439], ["Bi", "4e", 0.3313, 0.1332, 0.6887], ["Se", "4e", 0.0682, 0.7165, 0.1234], ["Se", "4e", 0.3293, 0.6224, 0.5185], ["Se", "4e", 0.4286, 0.5934, 0.8673], ["O", "4e", 0.0452, 0.6505, 0.7181], ["O", "4e", 0.057, 0.0506, 0.4326], ["O", "4e", 0.1567, 0.0551, 0.6827], ["O", "4e", 0.2131, 0.7039, 0.4109], ["O", "4e", 0.288, 0.6789, 0.6061], ["O", "4e", 0.2976, 0.0359, 0.293], ["O", "4e", 0.3179, 0.2377, 0.0102], ["O", "4e", 0.4127, 0.5573, 0.3395], ["O", "4e", 0.4892, 0.0337, 0.3003]], "relaxed_in": "r²SCAN", "starting_structure": "a measured one from the Crystallography Open Database"}, "ground_state": {"method": "r²SCAN", "program": "our DFT code", "energy_above_hull_meV_per_atom": 0, "magnetic_order": "none"}, "notes_on_the_results": {"notes": ["Charges from +1 to −1 were calculated, in a supercell of 112 atoms whose images lie 9.5 Å apart. There, at one mean-value k-point, away from Γ, VASP relaxed eight defect structures with PBEsol, and then, with r²SCAN, the best at each charge that the defect held. A relaxation stops, often at its first step in the second functional, once it is predicted to gain under 4 meV more in the first or 8 meV in the second, and that gain is counted. One that runs out of steps may have up to 50 meV left. The size correction (after Kumagai and Oba) uses a static permittivity of 15 to 26 by axis. Of two sites it is on the one that is lowest at a charge of −1, by 0.11 eV in PBEsol. Its other charges were started only there, and on another site its levels may differ.", "VASP then ran HSE06 on three of the defect's structures and on the perfect cell, with the atoms held. Those are the states that were stable in r²SCAN or might become so, and the hybrid hasn't tested any other charge. The valence-band top is the perfect cell's highest level, moved by r²SCAN's step from its k-point to the true top, and the gap of 4.8 eV is HSE06's by our DFT code. These values leave out spin–orbit coupling, which narrows the ground state's gap by 0.72 eV.", "As the Fermi level rises through the gap, the defect's charge goes from +1 to −1. (+1/−1) lies 2.45 eV above the valence-band top and 2.33 eV below the conduction-band bottom. It takes more than one electron at once (negative U), and there the charge 0 lies 0.44 eV higher.", "Counting from the valence-band top, the study from r²SCAN's energies, in the same gap, has (+1/−1) at 2.44 eV.", "At a charge of −1, it has 6 O at 2.26 to 2.75 Å, where Bi had 7 O at 2.25 to 2.74 Å (of which 1 O is now 3.02 Å away). At a charge of +1, it has 7 O at 2.06 to 2.31 Å, where Bi had 7 O at 2.25 to 2.74 Å, and one O atom has moved 0.7 Å towards the defect's site.", "The remaining notes are on the crystal's structure and ground state.", "The ground state's band edges weren't searched for again with spin–orbit coupling, so its gap with that may be too wide.", "Without spin–orbit coupling, a wide gap in r²SCAN of an oxide of Bi is typically within about 10% of the measured edge of absorption."]}, "run_times": {"this_property": ["Our DFT code, HSE06 single point with band energies (56 atoms, 8 k-points, bands at 5 k-points): 7.0 min on 32 vCPUs (AMD EPYC).", "Our DFT code, r²SCAN single point with band energies (56 atoms, 30 k-points, bands at 4 k-points): 17 s on 16 vCPUs (AMD EPYC).", "Our DFT code, r²SCAN DFPT Γ-point phonons, permittivity and Born charges with their ground state (56 atoms, 15 k-points, further k-points of its own for the field's response): 7.0 min on 16 vCPUs (AMD EPYC).", "pydefect, finite-size charge corrections, 9 runs: 2 to 4 s each on 4 vCPUs (AMD EPYC), summing to 25 s.", "Its runs, timed or not, include those on the perfect crystal, and the semilocal search for the defect's structures."]}}